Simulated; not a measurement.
{"formula": "NaSm3GeS7", "space_group": "P6_3", "property": "second-order optical susceptibility", "method": {"name": "r²SCAN perturbation theory to third order, for the electrons at low frequency with the ions held", "program": "Our DFT code, with our own scripts for the figures over directions", "known_error": "In our tests on 17 crystals with gaps over 1.5 eV in r²SCAN, a main entry was typically 15% from the one measured with infrared light and at worst 3 times it, in NaNO₂, and small entries were far rougher."}, "notes": ["The response has local fields but no excitons, and keeps r²SCAN's own gap, which is about 2.5 eV on its k-mesh, though a mesh can miss the band edges.", "d is half of χ⁽²⁾, in Voigt's notation with x along a and z along c. Symmetry, and Kleinman's at low frequency, gives the entries that aren't listed, and all change sign in the inverted crystal.", "A powder's d is Kurtz and Perry's root mean square over orientations, which ignores phase matching. The largest d is a size, without its sign.", "The tests that give the known error had no compound of Sm.", "The remaining notes are on the crystal's structure and ground state.", "Sm is calculated as trivalent, with its 4f electrons held in the core, so their moment and levels are left out. Its PAW file is pslibrary's, regenerated with an added f projector that was set by agreement with VASP.", "Sm's empty 4f level may really lie below the conduction band, and narrow the gap.", "The gap in r²SCAN is usually too narrow, unless a real 4f level lies inside it."], "structure": {"cell": {"a": 10.135, "c": 5.831}, "sites": [["Na", "2a", 0, 0, 0], ["Sm", "6c", 0.1298, 0.361, 0.2769], ["Ge", "2b", "1/3", "2/3", 0.8605], ["S", "2b", "1/3", "2/3", 0.4856], ["S", "6c", 0.0951, 0.2595, 0.7474], ["S", "6c", 0.1046, 0.5849, 0.017]], "relaxed_in": "r²SCAN", "starting_structure": "a calculated one from the Materials Project"}, "values": {"powder_d_pm_per_V": 2.89, "largest_d_with_pump_and_harmonic_polarised_alike_pm_per_V": 3.39, "light_polarised_for_that_d": "at θ = 55° from z, at any φ", "d_pm_per_V": {"d31": 2.95, "d33": -0.06}, "refractive_indices_for_light_polarised": {"across c": 2.546, "along c": 2.584}, "miller_ratio_pm_per_V": 0.017}, "ground_state": {"method": "r²SCAN", "program": "our DFT code", "energy_above_hull_meV_per_atom": 18, "magnetic_order_without_4f_moments": "none"}, "notes_on_the_results": {"notes": ["Miller's ratio is the powder's d over the cube of the mean linear susceptibility. The run bounds its own numerical error at 0.06 pm/V in an entry of d."]}, "run_times": {"this_property": ["Our DFT code, r²SCAN DFPT Raman tensors and χ⁽²⁾ with their ground state (24 atoms, 36 k-points, 288-point k-mesh for the field's response in a reduced basis): 82 min on 32 vCPUs (Intel Xeon)."]}}